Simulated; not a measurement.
{"formula": "Mg2Zn3Al2", "space_group": "C2/m", "property": "orbital make-up of the electronic states", "method": {"name": "r²SCAN, with Löwdin's projections of the states", "program": "our DFT code", "known_error": "In our tests on 61 crystals, our DFT code and VASP agreed within 0.05 eV on a centre and 1 point on a share nine times in ten, but another choice of orbitals often changes a share by 10 to 60% of itself, and typically moves a centre by 0.1 eV, or by 0.3 for an early metal's d and 0.7 for a metal's p."}, "notes": ["Our DFT code projects the states on free atoms' orbitals, made orthogonal by Löwdin's method, and our own script averages over energy, so counts and shares are approximate.", "A shell's centre is the mean energy of the middle 80% of its filled states, over all its element's atoms, and its marks are the means around their 10% and 90% points. Its count includes its share of the bonds, so a formally empty shell has one too.", "In our tests against measurement (in arXiv:1505.05245 and arXiv:2007.11150), r²SCAN put the d states of Zn and Cd 1.6 to 3.2 eV too high.", "Energies are from the Fermi level, and states are counted down to −17 eV. A shell may have gaps between its marks, so its centre is a mean and needn't be a level. Weight in a distant band can pull a mark far out, and the centre too.", "Densities of states are of both spins, and are converged to about 5%, except beside narrow peaks and in dips. Those at the Fermi level are averaged over about 0.1 eV, so beside a steep edge they take in its tail."], "caution": "Some of these results are doubtful; see the notes after them.", "values": {"filled_shells": {"Zn 3d": {"electrons_per_atom": 10.0, "centre_eV": -7.73, "lower_mark_eV": -8.0, "upper_mark_eV": -7.4}, "Al 3p": {"electrons_per_atom": 3.0, "centre_eV": -3.66, "lower_mark_eV": -7.6, "upper_mark_eV": -0.8}}, "states_at_the_fermi_level_per_eV_per_atom": 0.3, "mean_states_per_eV_per_atom_in_ranges_from_the_fermi_level": {"−1.5 to 0 eV": 0.33, "−0.3 to 0 eV": 0.31, "0 to 0.3 eV": 0.3, "0 to 1.5 eV": 0.33}, "shares_at_the_fermi_level_percent": {"Al 3p": 32, "Zn 3d": 1, "the rest": 67}, "states_at_the_fermi_level_per_eV_per_atom_of_its_element": {"Zn 3d": 0.008, "Al 3p": 0.33}}, "structure": {"cell": {"a": 9.116, "b": 4.076, "c": 6.373, "beta": 98.25}, "sites": [["Mg", "4i", 0.4309, 0, 0.2658], ["Zn", "2a", 0, 0, 0], ["Zn", "4i", 0.2809, 0, 0.8497], ["Al", "4i", 0.1478, 0, 0.4288]], "relaxed_in": "r²SCAN", "starting_structure": "a calculated one from the Alexandria database"}, "ground_state": {"method": "r²SCAN", "program": "our DFT code", "energy_above_hull_meV_per_atom": 117, "magnetic_order": "none"}, "notes_on_the_results": {"notes": ["Within 1.5 eV of the Fermi level the density of states, per eV and atom and averaged over about 0.1 eV, is highest (0.36) at +1.00 eV. Within 1.5 eV of the Fermi level it is lowest (0.29) at +0.05 eV.", "The rest of the states lies in shells that aren't named, such as most elements' outer s, or in no orbital, as between the atoms. At the Fermi level it is so large that the named shells are a poor description. Most metals' empty p shells aren't projected on, so their neighbours' counts and shares take in part of that weight."]}, "run_times": {"this_property": ["Our DFT code, r²SCAN single point with density of states (7 atoms, 600 k-points, 3,564-point k-mesh for the density of states): 32 s on 16 vCPUs (Intel Xeon)."]}}